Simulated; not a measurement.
{"formula": "RbTbZnTe3", "space_group": "Cmcm", "property": "lattice thermal conductivity", "of": {"temperature_K": 300}, "method": {"name": "the phonons' Boltzmann equation with three-phonon, four-phonon and isotope scattering, and wave-like tunnelling between branches, on forces from r²SCAN+rVV10", "program": "Our DFT code, phono3py 4.13 and FourPhonon 1.3, with our own scripts for the force constants", "known_error": "In our test of r²SCAN near 300 K on 44 crystals that are bonded in three dimensions, it lay typically 13% above single crystals' measured values and 50% above polycrystals', and one in ten was off by a factor of 2."}, "notes": ["The crystal is taken as perfectly ordered, and any mixing of its elements on one kind of site, as in a solid solution, would usually lower the conductivity, and greatly if their masses differ widely.", "The conductivity is a mean over directions, for the perfect lattice as it is at 0 K, whether or not that survives to this temperature.", "The force constants were fitted to the forces in 118 randomly displaced supercells, with Born charges found by perturbation theory in our DFT code with r²SCAN.", "The strongest bonds set the cubic forces' share, which says little of a loosely held atom.", "The carriers' medians are weighted by the heat that each mode carries, and that of the free path needn't be the product of the other two. These medians follow whichever modes still carry the heat, so more scattering can raise them.", "The carriers' speed along a direction is only its part that way, and the figures that name no direction are of the mean.", "Branches are counted from the lowest at each wavevector.", "The phonons' mesh has 750 wavevectors, and a listed mode's share of the heat is that of all its equivalent wavevectors together. The modes nearest Γ also stand for the longer waves that the mesh misses, so their shares, and those of the lowest frequencies, depend on the mesh.", "Tunnelling between branches is in the conductivity, and is left out of the shares of the heat and of the medians.", "The 4f levels of Tb, which scatter phonons and hold heat in a real crystal, are left out.", "An element's sites are numbered in the order in which the structure lists them.", "Wavevectors q are in the reciprocal axes of the conventional cell. After ≡ comes the shortest equivalent one.", "Our tests of these vibrations against measurement had no crystal with a partly filled 4f shell in the core.", "The values leave out spin–orbit coupling.", "The remaining notes are on the crystal's structure and ground state.", "Tb is calculated as trivalent, with its 4f electrons held in the core, so their moment and levels are left out. Its PAW file is pslibrary's, regenerated with an added f projector that was set by agreement with VASP.", "The gap in r²SCAN+rVV10 is typically 20 to 30% too narrow, by our tests.", "With spin–orbit coupling a gap in r²SCAN+rVV10 is usually too narrow, so it needn't be nearer the real one than the gap without.", "The ground state's values with spin–orbit coupling are our DFT code's without it, plus the changes that VASP finds in r²SCAN, since our DFT code can't add it with our PAW files that hold 4f electrons in the core."], "caution": "Some of these results are doubtful; see the notes after them.", "structure": {"cell": {"a": 4.382, "b": 15.953, "c": 11.621}, "sites": [["Rb", "4c", 0, 0.2527, 0.25], ["Tb", "4a", 0, 0, 0], ["Zn", "4c", 0, 0.5388, 0.25], ["Te", "4c", 0, 0.9356, 0.25], ["Te", "8f", 0, 0.3711, 0.56]], "relaxed_in": "r²SCAN+rVV10", "starting_structure": "a calculated one from the Open Quantum Materials Database"}, "values": {"conductivity_W_per_m_K": 1.1, "conductivity_by_axis_W_per_m_K": {"a": 1.9, "b": 0.42, "c": 1.0}, "isotopically_pure_conductivity_W_per_m_K": 1.1, "conductivity_in_100_nm_grains_W_per_m_K": 0.91, "conductivity_by_axis_within_one_100_nm_grain_W_per_m_K": {"a": 1.5, "b": 0.33, "c": 0.88}, "frequency_below_which_heat_is_carried_in_100_nm_grains_cm-1": {"50%": 36, "90%": 89}, "percent_of_heat_by_the_lowest_three_branches_in_100_nm_grains": 49, "lattice_thermal_diffusivity_mm2_per_s": 0.93, "isochoric_heat_capacity_MJ_per_m3_K": 1.2, "heat_carriers": {"median_free_path_nm": 15, "median_speed_km_per_s": 1.4, "median_lifetime_ps": 11, "percent_of_heat_capacity_that_carries_half_the_heat": 2.3}, "heat_carriers_along_the_best_direction": {"median_speed_km_per_s": 1.2, "median_lifetime_ps": 11, "percent_of_heat_capacity_that_carries_half_the_heat": 1.5}, "heat_carriers_along_the_worst_direction": {"median_speed_km_per_s": 0.9, "median_lifetime_ps": 16, "percent_of_heat_capacity_that_carries_half_the_heat": 0.27}, "frequency_below_which_heat_is_carried_cm-1": {"50%": 33, "90%": 83}, "percent_of_heat_by_frequency_cm-1": {"0 to 20": 27, "20 to 40": 38, "40 to 60": 16, "60 to 80": 8, "80 to 100": 4, "100 to 120": 2, "over 120": 5}, "percent_of_heat_by_branch": {"1": 19, "2": 20, "3": 17, "4": 10, "5": 9, "6": 2, "7 to 36": 24}, "modes_that_carry_the_most_heat": [{"branch": 3, "at": "q = (1/15, 0, 0)", "equivalent_wavevectors": 2, "frequency_cm-1": 16, "speed_km_per_s": 3.1, "lifetime_ps": 83, "percent_of_heat": 4.1}, {"branch": 3, "at": "q = (0, 1/5, 0)", "equivalent_wavevectors": 2, "frequency_cm-1": 9, "speed_km_per_s": 2.1, "lifetime_ps": 82, "percent_of_heat": 1.4}, {"branch": 3, "at": "q = (1/15, 1/5, 0)", "equivalent_wavevectors": 4, "frequency_cm-1": 19, "speed_km_per_s": 2.9, "lifetime_ps": 19, "percent_of_heat": 1.3}, {"branch": 2, "at": "q = (1/15, 0, 1/5)", "equivalent_wavevectors": 4, "frequency_cm-1": 16, "speed_km_per_s": 1.9, "lifetime_ps": 38, "percent_of_heat": 1.3}, {"branch": 2, "at": "q = (1/15, 1/5, 0)", "equivalent_wavevectors": 4, "frequency_cm-1": 10, "speed_km_per_s": 1.4, "lifetime_ps": 69, "percent_of_heat": 1.2}, {"branch": 2, "at": "q = (1/15, 1/5, 1/5)", "equivalent_wavevectors": 8, "frequency_cm-1": 17, "speed_km_per_s": 1.8, "lifetime_ps": 23, "percent_of_heat": 1.1}, {"branch": 2, "at": "q = (1/15, 0, 0)", "equivalent_wavevectors": 2, "frequency_cm-1": 9, "speed_km_per_s": 1.8, "lifetime_ps": 68, "percent_of_heat": 1.1}, {"branch": 4, "at": "q = (2/15, 1/5, 1/5)", "equivalent_wavevectors": 8, "frequency_cm-1": 36, "speed_km_per_s": 2.5, "lifetime_ps": 14, "percent_of_heat": 1.1}], "heat_capacity_weighted_anharmonic_linewidth_percent_of_frequency": 2.4, "cubic_forces_at_classical_thermal_displacements_percent_of_harmonic": 22, "four_phonon_percent_of_heat_carrying_phonons_scattering": 12, "tunnelling_percent_of_conductivity": 8}, "ground_state": {"method": "r²SCAN+rVV10", "program": "our DFT code", "energy_above_hull_meV_per_atom": 0, "magnetic_order_without_4f_moments": "none"}, "notes_on_the_results": {"notes": ["The conductivity would be 14% higher without four-phonon scattering, and 2% lower in the relaxation-time approximation.", "Our own correction for the longest sound waves, which phono3py's mesh samples poorly, gives 8% of the conductivity.", "The grains' walls are taken to scatter every phonon. The conductivity in grains includes 0.09 W/(m K) of tunnelling, which was calculated again with the walls' scattering added to the modes' widths. The values by axis within one grain include tunnelling.", "Tunnelling isn't calculated again for the mean values without four-phonon scattering and with one isotope of each element, but is held at 0.09 W/(m K).", "By the fitted force constants, the lowest optical mode at Γ is 26 cm⁻¹, with 44% of its kinetic energy on Te (33% on Te2 and 11% on Te1), 32% on Tb and 23% on Rb; and the lowest mode of the waves that double the cell, at the zone-boundary point q = (1, 0, 0) ≡ (0, 1, 0), is 10 cm⁻¹, moving the atoms mostly along c, with 53% of its kinetic energy on Te (34% on Te2 and 19% on Te1), 28% on Tb and 12% on Rb. Under 40 cm⁻¹ the fit can be off by tens of cm⁻¹, and can hide a weak instability. A mode can be low because its atoms are heavy, so these shares needn't show which atom is held most loosely.", "A separate calculation of its harmonic spectrum, by frozen waves, found no imaginary mode at its own wavevectors.", "The remaining notes are on the crystal's structure and ground state.", "The ground state's band edges weren't searched for again with spin–orbit coupling, so its gap with that may be too wide."]}, "run_times": {"this_property": ["Drawing of randomly displaced supercells: 1 s on 4 vCPUs (AMD EPYC).", "Our DFT code, r²SCAN+rVV10 single point, 122 runs: from 12 s (36 atoms, 2×2×2 k-mesh) to 75 s (60 atoms, 12 k-points) on 16 vCPUs, summing to 51 min.", "Our DFT code, r²SCAN DFPT permittivity and Born charges with their ground state (12 atoms, 48 k-points, 768-point k-mesh for the field's response in a reduced basis): 8.2 min on 16 vCPUs (AMD EPYC).", "phono3py and FourPhonon, phonon Boltzmann transport with three-phonon scattering and randomly sampled four-phonon processes, after a fit of force constants to given forces (12 atoms, 750 three-phonon q-points): 6.3 min on 16 vCPUs (Intel Xeon).", "Together these used 17 vCPU-hours."]}}